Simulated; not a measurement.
{"formula": "Tb2Te3", "space_group": "Fddd", "property": "band gap", "method": {"name": "HSE06, without phonons or spin–orbit coupling, but for the values that name the coupling", "program": "our DFT code", "known_error": "In our tests on six semiconductors with 4f electrons in the core, HSE06's gap was narrower than the measured one, mostly an edge of absorption, by 0.35 eV on average and by up to 0.6."}, "notes": ["Real 4f levels can lie within the gap, and absorb light below it.", "Coordinates of k are in the reciprocal axes of the conventional cell.", "The remaining notes are on the crystal's structure and ground state.", "Tb is calculated as trivalent, with its 4f electrons held in the core, so their moment and levels are left out. Its PAW file is pslibrary's, regenerated with an added f projector that was set by agreement with VASP.", "The ground state's values with spin–orbit coupling are our DFT code's without it, plus the changes that VASP finds in r²SCAN, since our DFT code can't add it with our PAW files that hold 4f electrons in the core."], "caution": "The crystal's structure or ground state is in some doubt; see the notes after the results.", "values": {"band_gap_eV": 1.06, "gap_type": "direct", "valence_top_at": "Γ", "conduction_bottom_at": "Γ", "least_direct_gap_eV": 1.06, "band_gap_with_spin_orbit_eV": 0.75, "least_direct_gap_with_spin_orbit_eV": 0.75}, "structure": {"origin_choice": 2, "cell": {"a": 8.693, "b": 12.268, "c": 26.047}, "sites": [["Tb", "16g", 0.125, 0.125, 0.042], ["Tb", "16g", 0.125, 0.125, 0.3755], ["Te", "16e", 0.3776, 0.125, 0.125], ["Te", "32h", 0.1244, 0.3759, 0.2082]], "relaxed_in": "r²SCAN+rVV10", "starting_structure": "a calculated one from the Materials Project"}, "ground_state": {"method": "r²SCAN+rVV10", "program": "our DFT code", "energy_above_hull_meV_per_atom": 0, "band_gap_eV": 0.77, "band_gap_with_spin_orbit_eV": 0.46, "magnetic_order_without_4f_moments": "none"}, "notes_on_the_results": {"notes": ["The conduction bands are as low at the zone-boundary point k = (0, 1, 0), to within 0.01 eV.", "The gap with spin–orbit coupling is HSE06's, less the 0.31 eV that the coupling takes from the gap in VASP's r²SCAN on this structure. That is only an estimate, and may be too wide, since VASP's band edges weren't searched for. The least direct gap with it is estimated in the same way. The coupling can't be added in our DFT code, since our PAW files with 4f electrons in the core are only scalar-relativistic.", "The remaining notes are on the crystal's structure and ground state.", "Learned potentials relaxed some other structures of this formula and put them higher, and DFT didn't calculate them, so one may still be lower.", "The ground state's band edges weren't searched for again with spin–orbit coupling, so its gap with that may be too wide."]}, "run_times": {"this_property": ["Our DFT code, HSE06 single point with band energies (20 atoms, 25 k-points, bands at 3 k-points): 6.8 min on 32 vCPUs (AMD EPYC)."]}}